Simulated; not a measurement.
{"material": "amorphous Hf₀.₆Al₀.₄O₁.₈ on monolayer MoTe₂", "family": "amorphous insulators on monolayer channels", "design": {"channel": "MoTe2", "host": "Hf", "guest": "Al", "share": 0.4, "nitrogen": 0}, "what": "one periodic stack of amorphous Hf₀.₆Al₀.₄O₁.₈ and monolayer MoTe₂, with two interfaces", "formula": "Al20Hf30Mo12H8O94Te24", "method": "A stack is periodic, with one perfect trigonal prismatic sheet of 12 formula units between the two faces of a film of the insulator. The film was melted and quenched alone by the learned potential PET-MAD, with every mass set to 25 u, and four hydrogens on each face, which extra anions balance (two H₂O in an oxide). Restraints kept it within 21 Å, the anions apart, and each hydrogen on an anion near its face. That potential, with D3's dispersion, laid the sheet on the film and set the stack's height. Then r²SCAN+rVV10 relaxed its atoms for up to about eight steps at Γ, and r²SCAN at one other k-point lined up the sheet and the film's middle by the potentials at their atoms. The insulator's edges are medians over 6 cells of the glass alone, which PET-MAD quenched and r²SCAN relaxed. They are from PBE0 with 1/ε∞ of exact exchange, in one snapshot of PET-MAD's zero-point and 300 K vibrations. The sheet is cut from the 2H crystal, as r²SCAN+rVV10 relaxes that. Its edges are the free sheet's in HSE06, each moved as spin–orbit coupling moves r²SCAN's. The code is our DFT code, but for the crystal, the spin–orbit shifts and the glass's ε∞, which are VASP's.", "check_against_measurements": {"summary": "This method failed its check, against 20 barriers for holes by photoemission on MoS₂ and WS₂ of one or more layers. A change of insulator was 1.31 eV off (root mean square), where 0.5 was allowed and predicting no change gives 1.28. The values were 1.0 eV off, and the worst, one each of TiO₂ and ZnO, 2.5 eV. Three changes of channel on silica were 0.95 eV off, against 0.57. Six conduction edges by internal photoemission were from 0.4 eV too low to 1.4 eV too high. These figures are from before hydrogen was tethered to the anions in the melt. The channel's gap, which the barrier for electrons subtracts, is unchecked, as are the density, the permittivity and the bonds.", "properties": {}}, "caveats": ["The barriers rest on the dipoles of the film's faces, which the potential and the assumed amount of hydrogen set, and the standard errors leave that out. The potential feels no long-range field, and nothing keeps a film unpolarised. So a stack's barriers are for the film's middle, between faces whose own can differ by 2 eV. An insulator that is grown on a sheet may meet it quite differently, and its screening of the sheet's gap isn't included.", "A stack has a gap if r²SCAN gives it over 0.3 eV at its one k-point. The others are averaged in, and the mean is unsound if they are the majority.", "By our own rule, a cell is partly crystallised if its cations' strongest Bragg peak is over half a perfect crystal's. Glassy ones have 0.15 to 0.4 of it, and some lie between.", "The hybrid's gaps of these glasses can miss those of real films by about 2 eV either way. Silica's is 9.9 eV against a measured 8.9 (Afanas'ev and Stesmans, 2000).", "The quick quench leaves defects in some films, such as molecules of water, or silicon with under four anions."], "this_stack": {"electron_barrier_ev": 1.978, "hole_barrier_ev": 3.23, "r2scan_gap_at_one_k_point_ev": 1.514}, "mean_of_all_stacks": {"electron_barrier_ev": 1.986, "hole_barrier_ev": 3.224, "percent_with_a_gap": 100.0}, "partly_crystallised": false, "strongest_bragg_peak_of_the_cations": 0.208, "closest_pair_across_without_hydrogen": {"atoms": "Te–O", "angstrom": 2.98}, "hydrogens_on_no_anion": 0, "oxygens_with_two_or_more_hydrogens": 0, "quench_ps": 14.1, "structure_from_learned_potential": {"lattice_angstrom": [[12.271, 0.0, 0.0], [-6.135, 10.627, 0.0], [0.0, 0.0, 22.657]], "sites_fractional": [["Mo", 0.1636, 0.6718, 0.0792], ["Te", 0.8276, 0.3355, 0.0006], ["Te", 0.8316, 0.3379, 0.1557], ["Mo", 0.3288, 0.0042, 0.0811], ["Te", 0.997, 0.6708, 0.9996], ["Te", 0.9958, 0.6719, 0.1577], ["Mo", 0.1633, 0.1729, 0.0796], ["Te", 0.8309, 0.8391, 0.9983], ["Te", 0.8331, 0.8399, 0.1557], ["Mo", 0.3299, 0.5058, 0.0789], ["Te", 0.9981, 0.1721, 0.9985], ["Te", 0.9961, 0.172, 0.1585], ["Mo", 0.4969, 0.8385, 0.0786], ["Te", 0.1639, 0.5059, 0.9989], ["Te", 0.1629, 0.5047, 0.1583], ["Mo", 0.4964, 0.3409, 0.0808], ["Te", 0.1658, 0.0072, 0.0], ["Te", 0.1613, 0.0047, 0.1588], ["Mo", 0.664, 0.6725, 0.0778], ["Te", 0.3304, 0.3391, 0.0001], ["Te", 0.3291, 0.3404, 0.1593], ["Mo", 0.8312, 0.0064, 0.078], ["Te", 0.4961, 0.6719, 0.9988], ["Te", 0.498, 0.6718, 0.1575], ["Mo", 0.6617, 0.1693, 0.0796], ["Te", 0.3297, 0.8393, 0.0001], ["Te", 0.3303, 0.8371, 0.159], ["Mo", 0.8291, 0.5053, 0.0781], ["Te", 0.4934, 0.1723, 0.0035], ["Te", 0.4969, 0.1728, 0.1598], ["Mo", 0.9981, 0.839, 0.0777], ["Te", 0.6615, 0.5036, 0.9992], ["Te", 0.6658, 0.5088, 0.1579], ["Mo", 0.9983, 0.3379, 0.0781], ["Te", 0.6632, 0.0051, 0.9992], ["Te", 0.6638, 0.0031, 0.158], ["Al", 0.8225, 0.077, 0.8388], ["O", 0.1234, 0.3658, 0.6261], ["Al", 0.3505, 0.3064, 0.4344], ["O", 0.6374, 0.9619, 0.4079], ["Al", 0.8213, 0.8404, 0.4424], ["O", 0.1125, 0.5034, 0.7172], ["O", 0.9794, 0.3942, 0.4096], ["O", 0.5118, 0.1581, 0.3294], ["O", 0.7974, 0.0464, 0.6443], ["O", 0.4369, 0.0585, 0.7916], ["O", 0.3598, 0.7051, 0.7685], ["O", 0.4909, 0.3086, 0.4178], ["O", 0.9726, 0.3702, 0.2915], ["Al", 0.2787, 0.7671, 0.8131], ["O", 0.3562, 0.4243, 0.8469], ["Hf", 0.9381, 0.2062, 0.3335], ["O", 0.8471, 0.8702, 0.6462], ["O", 0.2496, 0.8363, 0.7485], ["O", 0.5846, 0.5129, 0.3064], ["Hf", 0.5604, 0.3341, 0.3366], ["Hf", 0.546, 0.8088, 0.7915], ["Al", 0.3056, 0.5479, 0.4556], ["O", 0.6468, 0.2866, 0.5664], ["O", 0.3649, 0.4575, 0.4213], ["Hf", 0.7771, 0.3223, 0.8467], ["Hf", 0.6651, 0.9051, 0.3246], ["Hf", 0.5129, 0.2295, 0.4978], ["O", 0.8797, 0.4576, 0.781], ["O", 0.6103, 0.1454, 0.8865], ["O", 0.018, 0.9798, 0.7606], ["O", 0.054, 0.6032, 0.3178], ["O", 0.7092, 0.8446, 0.4881], ["O", 0.3241, 0.5679, 0.2924], ["Al", 0.5407, 0.1838, 0.6249], ["Al", 0.0468, 0.7177, 0.3651], ["O", 0.5596, 0.4497, 0.6222], ["O", 0.2015, 0.9076, 0.5611], ["Al", 0.1078, 0.8073, 0.7008], ["O", 0.8841, 0.2559, 0.5403], ["O", 0.1785, 0.4705, 0.5056], ["O", 0.3978, 0.0708, 0.4474], ["Hf", 0.8737, 0.4327, 0.3449], ["Hf", 0.0637, 0.719, 0.5733], ["O", 0.7239, 0.4412, 0.3843], ["Hf", 0.8192, 0.2424, 0.452], ["O", 0.7062, 0.6961, 0.5808], ["O", 0.0334, 0.8382, 0.8646], ["Hf", 0.8768, 0.9873, 0.7136], ["Al", 0.2351, 0.4838, 0.5782], ["O", 0.352, 0.4404, 0.5713], ["O", 0.8998, 0.0489, 0.5426], ["O", 0.975, 0.9346, 0.4639], ["O", 0.7184, 0.8398, 0.7521], ["O", 0.1593, 0.7067, 0.4992], ["Al", 0.9386, 0.8911, 0.8278], ["Hf", 0.5218, 0.0443, 0.3903], ["O", 0.1937, 0.1921, 0.4193], ["O", 0.9199, 0.1549, 0.4249], ["O", 0.134, 0.6801, 0.8479], ["O", 0.861, 0.2266, 0.8646], ["O", 0.8355, 0.1053, 0.758], ["O", 0.3031, 0.6327, 0.6048], ["Al", 0.1707, 0.4019, 0.701], ["O", 0.0343, 0.1088, 0.3227], ["O", 0.1451, 0.3436, 0.3419], ["O", 0.7813, 0.2383, 0.3639], ["Hf", 0.0319, 0.1105, 0.4718], ["O", 0.1643, 0.8452, 0.4007], ["O", 0.7292, 0.3858, 0.2814], ["O", 0.7344, 0.6288, 0.6991], ["O", 0.5555, 0.9608, 0.7427], ["O", 0.8288, 0.7248, 0.8148], ["O", 0.4261, 0.8627, 0.8475], ["O", 0.2646, 0.1768, 0.629], ["O", 0.8182, 0.4905, 0.6487], ["O", 0.9228, 0.7281, 0.3195], ["O", 0.1907, 0.2976, 0.7441], ["O", 0.7954, 0.0627, 0.2937], ["O", 0.5979, 0.327, 0.8399], ["O", 0.5579, 0.43, 0.7452], ["O", 0.9962, 0.6859, 0.7477], ["Hf", 0.1785, 0.1287, 0.7135], ["Hf", 0.7909, 0.5524, 0.4635], ["O", 0.6582, 0.9673, 0.843], ["O", 0.7038, 0.7935, 0.2711], ["O", 0.366, 0.2724, 0.5092], ["O", 0.5851, 0.8617, 0.5756], ["Al", 0.4043, 0.9601, 0.7228], ["O", 0.8521, 0.4938, 0.8873], ["O", 0.6806, 0.206, 0.7743], ["Hf", 0.757, 0.8928, 0.5762], ["Hf", 0.7242, 0.6888, 0.3287], ["Hf", 0.5465, 0.536, 0.5571], ["O", 0.1274, 0.6902, 0.6577], ["O", 0.0108, 0.5233, 0.568], ["Hf", 0.959, 0.6396, 0.8361], ["O", 0.8212, 0.8938, 0.368], ["O", 0.1215, 0.2157, 0.5439], ["Al", 0.5463, 0.0243, 0.8301], ["O", 0.2145, 0.5813, 0.4067], ["Al", 0.7018, 0.686, 0.7652], ["O", 0.6175, 0.2929, 0.6837], ["O", 0.4127, 0.0862, 0.6785], ["Hf", 0.397, 0.4369, 0.7629], ["O", 0.0317, 0.1269, 0.6693], ["O", 0.6313, 0.168, 0.4586], ["Hf", 0.8326, 0.3757, 0.5826], ["Hf", 0.4289, 0.519, 0.3365], ["O", 0.443, 0.6601, 0.4891], ["O", 0.4201, 0.1225, 0.57], ["O", 0.5199, 0.9417, 0.3089], ["Hf", 0.5308, 0.8428, 0.4801], ["Hf", 0.052, 0.5269, 0.4764], ["Al", 0.2811, 0.036, 0.6165], ["Hf", 0.9627, 0.5266, 0.7054], ["Hf", 0.2771, 0.8895, 0.4717], ["O", 0.6185, 0.4652, 0.5022], ["O", 0.3557, 0.3162, 0.3295], ["Hf", 0.9652, 0.1937, 0.6025], ["O", 0.9037, 0.6603, 0.5278], ["Al", 0.4941, 0.9261, 0.6007], ["O", 0.4042, 0.8643, 0.4229], ["O", 0.543, 0.6322, 0.7873], ["Hf", 0.7245, 0.1387, 0.7019], ["Hf", 0.5117, 0.2367, 0.7597], ["Hf", 0.1542, 0.5084, 0.326], ["O", 0.174, 0.9663, 0.6794], ["O", 0.602, 0.0788, 0.6299], ["O", 0.344, 0.229, 0.7588], ["O", 0.3329, 0.5178, 0.7024], ["O", 0.7734, 0.6864, 0.4185], ["O", 0.8385, 0.4116, 0.489], ["Al", 0.2762, 0.2725, 0.5693], ["Hf", 0.2814, 0.6718, 0.6843], ["Al", 0.6586, 0.4598, 0.6802], ["O", 0.5677, 0.6926, 0.3622], ["O", 0.9777, 0.7582, 0.64], ["O", 0.9561, 0.5931, 0.4152], ["O", 0.8955, 0.9922, 0.8574], ["Al", 0.8213, 0.718, 0.638], ["O", 0.4321, 0.9077, 0.5295], ["O", 0.8671, 0.2928, 0.6565], ["O", 0.3891, 0.8581, 0.659], ["Al", 0.1857, 0.225, 0.3424], ["H", 0.9023, 0.9583, 0.3498], ["H", 0.9499, 0.7368, 0.2787], ["H", 0.5129, 0.9832, 0.2742], ["H", 0.7261, 0.3304, 0.2503], ["H", 0.5987, 0.4043, 0.8481], ["H", 0.5512, 0.1738, 0.8941], ["H", 0.1174, 0.8887, 0.8794], ["H", 0.2811, 0.3503, 0.8599]]}, "structure_after_r2scan": {"lattice_angstrom": [[12.271, 0.0, 0.0], [-6.135, 10.627, 0.0], [0.0, 0.0, 22.657]], "sites_fractional": [["Mo", 0.163, 0.6865, 0.0794], ["Te", 0.8283, 0.3508, 0.0015], ["Te", 0.8332, 0.3546, 0.1545], ["Mo", 0.3291, 0.0236, 0.0813], ["Te", 0.998, 0.6879, 0.9995], ["Te", 0.9967, 0.6891, 0.1578], ["Mo", 0.1636, 0.1875, 0.0806], ["Te", 0.8326, 0.8573, 0.9996], ["Te", 0.8359, 0.8588, 0.1565], ["Mo", 0.3308, 0.5252, 0.0795], ["Te", 0.0008, 0.1891, 0.9987], ["Te", 0.9984, 0.19, 0.1598], ["Mo", 0.4995, 0.8556, 0.0792], ["Te", 0.1658, 0.5234, 0.9983], ["Te", 0.1638, 0.5219, 0.1593], ["Mo", 0.5008, 0.3608, 0.0815], ["Te", 0.1672, 0.0248, 0.9997], ["Te", 0.1628, 0.0214, 0.1605], ["Mo", 0.665, 0.6894, 0.0788], ["Te", 0.3318, 0.3567, 0.0021], ["Te", 0.331, 0.3584, 0.1595], ["Mo", 0.8332, 0.0259, 0.0791], ["Te", 0.4982, 0.6897, 0.999], ["Te", 0.4992, 0.6896, 0.1587], ["Mo", 0.6604, 0.1836, 0.0798], ["Te", 0.3307, 0.8571, 0.0013], ["Te", 0.3311, 0.8545, 0.1586], ["Mo", 0.8296, 0.5233, 0.0781], ["Te", 0.4947, 0.1914, 0.0036], ["Te", 0.4979, 0.1908, 0.1604], ["Mo", 0.0019, 0.8576, 0.078], ["Te", 0.6635, 0.5227, 0.9988], ["Te", 0.6694, 0.5283, 0.1595], ["Mo", 0.0027, 0.3555, 0.0783], ["Te", 0.6649, 0.0215, 0.9995], ["Te", 0.6642, 0.0203, 0.1592], ["Al", 0.8249, 0.0787, 0.8373], ["O", 0.1227, 0.3631, 0.6265], ["Al", 0.3513, 0.3007, 0.4325], ["O", 0.6378, 0.9574, 0.4079], ["Al", 0.8197, 0.8344, 0.442], ["O", 0.1126, 0.5003, 0.718], ["O", 0.9781, 0.3895, 0.4094], ["O", 0.512, 0.153, 0.3303], ["O", 0.797, 0.043, 0.6444], ["O", 0.4368, 0.0532, 0.7914], ["O", 0.361, 0.7028, 0.7677], ["O", 0.4939, 0.3049, 0.4185], ["O", 0.9711, 0.3635, 0.2916], ["Al", 0.2789, 0.7632, 0.813], ["O", 0.359, 0.423, 0.8458], ["Hf", 0.9356, 0.1993, 0.3337], ["O", 0.8463, 0.8658, 0.6458], ["O", 0.2494, 0.8311, 0.7478], ["O", 0.5829, 0.5063, 0.3079], ["Hf", 0.5606, 0.3287, 0.337], ["Hf", 0.5468, 0.809, 0.791], ["Al", 0.3047, 0.5422, 0.4561], ["O", 0.6477, 0.2832, 0.5662], ["O", 0.3647, 0.4527, 0.4224], ["Hf", 0.7753, 0.321, 0.8482], ["Hf", 0.6623, 0.8973, 0.3244], ["Hf", 0.5135, 0.225, 0.4977], ["O", 0.875, 0.4501, 0.78], ["O", 0.6093, 0.1443, 0.888], ["O", 0.0185, 0.9758, 0.7591], ["O", 0.0542, 0.5969, 0.3179], ["O", 0.7089, 0.8407, 0.4879], ["O", 0.3233, 0.5594, 0.2936], ["Al", 0.5424, 0.1816, 0.6246], ["Al", 0.0471, 0.7125, 0.3642], ["O", 0.5589, 0.4427, 0.6217], ["O", 0.2018, 0.9048, 0.5604], ["Al", 0.1066, 0.8024, 0.7002], ["O", 0.8852, 0.2536, 0.5403], ["O", 0.1781, 0.4664, 0.5063], ["O", 0.3976, 0.0664, 0.4466], ["Hf", 0.8738, 0.4281, 0.3439], ["Hf", 0.0637, 0.715, 0.5733], ["O", 0.7246, 0.4348, 0.3849], ["Hf", 0.8193, 0.2383, 0.4525], ["O", 0.7041, 0.6906, 0.58], ["O", 0.0345, 0.838, 0.8634], ["Hf", 0.8765, 0.9843, 0.7129], ["Al", 0.2353, 0.4801, 0.5787], ["O", 0.3512, 0.4354, 0.5718], ["O", 0.8987, 0.0449, 0.543], ["O", 0.9728, 0.9283, 0.4647], ["O", 0.7195, 0.838, 0.7519], ["O", 0.1592, 0.7032, 0.4987], ["Al", 0.9391, 0.89, 0.8271], ["Hf", 0.5225, 0.0396, 0.3902], ["O", 0.1917, 0.1871, 0.4213], ["O", 0.9196, 0.1504, 0.426], ["O", 0.1331, 0.6769, 0.8469], ["O", 0.8616, 0.2273, 0.8634], ["O", 0.8375, 0.105, 0.7567], ["O", 0.3021, 0.6299, 0.6044], ["Al", 0.1705, 0.3987, 0.7013], ["O", 0.0308, 0.0995, 0.3253], ["O", 0.1408, 0.3347, 0.3425], ["O", 0.7805, 0.2323, 0.3646], ["Hf", 0.0297, 0.1043, 0.4725], ["O", 0.1645, 0.8401, 0.3998], ["O", 0.7273, 0.3801, 0.2818], ["O", 0.7338, 0.6258, 0.698], ["O", 0.5566, 0.9556, 0.739], ["O", 0.8293, 0.7238, 0.8137], ["O", 0.4288, 0.8604, 0.8461], ["O", 0.2641, 0.1726, 0.6284], ["O", 0.8187, 0.4896, 0.6478], ["O", 0.9195, 0.7173, 0.3191], ["O", 0.1926, 0.2945, 0.7431], ["O", 0.7934, 0.0544, 0.2947], ["O", 0.596, 0.3232, 0.8393], ["O", 0.5584, 0.4252, 0.7443], ["O", 0.995, 0.6805, 0.7467], ["Hf", 0.1783, 0.1244, 0.7129], ["Hf", 0.7914, 0.5478, 0.4631], ["O", 0.6604, 0.969, 0.8412], ["O", 0.6994, 0.7842, 0.2712], ["O", 0.3659, 0.2679, 0.5084], ["O", 0.5851, 0.8597, 0.5754], ["Al", 0.4041, 0.9561, 0.7226], ["O", 0.8497, 0.4948, 0.8855], ["O", 0.6764, 0.1975, 0.7755], ["Hf", 0.756, 0.8888, 0.5761], ["Hf", 0.724, 0.6827, 0.3282], ["Hf", 0.5459, 0.5292, 0.5568], ["O", 0.126, 0.6851, 0.657], ["O", 0.0116, 0.5204, 0.5674], ["Hf", 0.9589, 0.6399, 0.8355], ["O", 0.8201, 0.8866, 0.3677], ["O", 0.1205, 0.2118, 0.5441], ["Al", 0.5482, 0.025, 0.8313], ["O", 0.2137, 0.5746, 0.4068], ["Al", 0.7015, 0.6835, 0.7642], ["O", 0.6218, 0.2899, 0.6837], ["O", 0.4162, 0.0855, 0.6792], ["Hf", 0.3973, 0.4335, 0.7618], ["O", 0.0322, 0.124, 0.669], ["O", 0.631, 0.1628, 0.4591], ["Hf", 0.8331, 0.3736, 0.5823], ["Hf", 0.4292, 0.5143, 0.338], ["O", 0.4417, 0.6555, 0.4898], ["O", 0.4206, 0.1194, 0.5703], ["O", 0.5174, 0.9346, 0.3091], ["Hf", 0.5305, 0.8377, 0.4804], ["Hf", 0.0531, 0.5235, 0.4761], ["Al", 0.2815, 0.0323, 0.6162], ["Hf", 0.9605, 0.5191, 0.7058], ["Hf", 0.277, 0.8851, 0.4709], ["O", 0.6202, 0.4596, 0.5027], ["O", 0.3533, 0.3084, 0.3342], ["Hf", 0.9653, 0.1905, 0.6027], ["O", 0.9021, 0.6543, 0.5284], ["Al", 0.4932, 0.9233, 0.6], ["O", 0.404, 0.8583, 0.4231], ["O", 0.5424, 0.6291, 0.7849], ["Hf", 0.7227, 0.1352, 0.7019], ["Hf", 0.5112, 0.232, 0.7588], ["Hf", 0.1528, 0.5008, 0.3258], ["O", 0.1768, 0.962, 0.6792], ["O", 0.6024, 0.0756, 0.6287], ["O", 0.3441, 0.2248, 0.7578], ["O", 0.3325, 0.5154, 0.7016], ["O", 0.7714, 0.6803, 0.4188], ["O", 0.8389, 0.4078, 0.4888], ["Al", 0.2757, 0.2678, 0.5684], ["Hf", 0.2806, 0.6686, 0.684], ["Al", 0.6597, 0.4566, 0.68], ["O", 0.5675, 0.6874, 0.3637], ["O", 0.979, 0.7573, 0.6396], ["O", 0.9571, 0.5898, 0.4152], ["O", 0.8986, 0.9943, 0.8548], ["Al", 0.8214, 0.7136, 0.6366], ["O", 0.4311, 0.9038, 0.5289], ["O", 0.8675, 0.2919, 0.6568], ["O", 0.3872, 0.8552, 0.658], ["Al", 0.1823, 0.2167, 0.3443], ["H", 0.9015, 0.9528, 0.3498], ["H", 0.946, 0.7266, 0.2779], ["H", 0.5067, 0.9728, 0.274], ["H", 0.724, 0.3263, 0.2498], ["H", 0.5969, 0.4005, 0.848], ["H", 0.5497, 0.1717, 0.897], ["H", 0.1163, 0.8874, 0.8808], ["H", 0.2832, 0.3546, 0.862]]}, "definitions": "The barrier for holes is the channel's valence edge less the insulator's, and that for electrons is the insulator's conduction edge less the channel's. By our own rule, the glass's valence edge passes over one filled level for every 20 anions, which in oxides usually puts it 0.2 to 0.7 eV under the highest, and with nitrogen can put it further. Its conduction edge passes over up to as many empty levels that are spread over fewer than ten atoms.", "run_times": ["r²SCAN and HSE06 on the channel in our DFT code, 2 runs (3 to 12 atoms): 17 to 235 s each on 16 vCPUs (AMD EPYC, Intel Xeon).", "melt, quench and vibrations of the glass with PET-MAD, 6 runs (112 atoms): 1,629 to 2,533 s each on 4 vCPUs (AMD EPYC).", "r²SCAN relaxation of the glass in our DFT code, 6 runs (112 atoms): 223 to 724 s each on 16 vCPUs (AMD EPYC, Intel Xeon).", "levels of the glass in our DFT code, once with HSE06 and twice with dielectric-dependent PBE0, 6 runs (112 atoms): 414 to 774 s each on 16 vCPUs (AMD EPYC, Intel Xeon).", "melt and quench of the film with PET-MAD, 16 runs (152 atoms): 2,379 to 5,106 s each on 4 vCPUs (AMD EPYC).", "relaxation of the sheet on the film with PET-MAD and D3, 16 runs (188 atoms): 574 to 881 s each on 4 vCPUs (AMD EPYC).", "r²SCAN+rVV10 relaxation of the stack in our DFT code, 16 runs (188 atoms): 121 to 443 s each on 16 vCPUs (AMD EPYC, Intel Xeon)."]}